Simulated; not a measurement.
{"formula": "Be(NO3)2·4H2O", "space_group": "I-42d", "property": "refractive index and optical absorption", "method": {"name": "r²SCAN+rVV10 by independent particles, moved to HSE06's gap, without excitons, local fields, phonons or spin–orbit coupling", "program": "dft", "known_error": "In our tests on three crystals of molecules or rare-gas atoms the refractive index was 6 to 9% too high, partly because their relaxed cells are denser than the measured ones."}, "notes": ["Local fields, which are strong in a molecule or a molecular ion, would lower the index most along its bonds, and can halve the birefringence.", "The nitrate ion also absorbs light near 4.1 eV, by an excitation within the ion, which a band gap leaves out (in water at 303 nm: Holliman et al., 2017, Sci. Rep. 7, 11105).", "The onsets rest on HSE06's gap, which is too narrow in such crystals, and leave out excitons, which lower a real edge and so take back much of that error, or reverse it. In our two tests, that gap lay 0.3 and 0.4 eV above the measured edge of absorption.", "Coordinates of k are in the reciprocal axes of the conventional cell.", "The remaining notes are on the crystal's structure and ground state.", "In a crystal of molecules, the gap in r²SCAN+rVV10 was typically 35 to 45% narrower than by G₀W₀ in our tests."], "caution": "Some of these results are doubtful; see the notes after them.", "structure": {"cell": {"a": 11.51, "c": 6.045}, "sites": [["N", "8d", 0.3063, 0.25, 0.125], ["H", "16e", 0.0166, 0.1401, 0.7343], ["H", "16e", 0.1127, 0.6449, 0.406], ["Be", "4a", 0, 0, 0], ["O", "8d", 0.196, 0.25, 0.125], ["O", "16e", 0.0336, 0.6124, 0.3954], ["O", "16e", 0.1414, 0.1578, 0.5848]], "relaxed_in": "r²SCAN+rVV10", "starting_structure": "a calculated one from the Materials Project"}, "values": {"refractive_index_at_long_wavelengths": 1.51, "electronic_permittivity": 2.27, "refractive_index_at_589_nm": 1.52, "refractive_index_at_589_nm_by_polarisation": {"across c": 1.59, "along c": 1.38}, "birefringence_at_long_wavelengths": 0.199, "birefringence_at_589_nm": 0.212, "abbe_number": 49, "onset_of_direct_absorption_at_1_per_μm_eV": 5.94, "onset_above_band_gap_eV": 0.26, "onset_of_direct_absorption_at_10_per_μm_eV": 6.89, "direct_absorption_at_589_nm_per_μm": 0, "efficiency_of_an_ideal_solar_cell_0.5_μm_thick_by_direct_absorption_percent": 0.0}, "ground_state": {"method": "r²SCAN+rVV10", "program": "dft", "energy_above_hull_meV_per_atom": 0, "magnetic_order": "none"}, "notes_on_the_results": {"notes": ["Every transition is moved up by 1.52 eV, which makes the least direct gap 5.73 eV, as in HSE06. The band gap in HSE06 is 5.68 eV, and without phonons nothing is absorbed between the two.", "The transition across r²SCAN+rVV10's least direct gap, at a point near k = (0, 0, 0.47), is forbidden or nearly so: its Kane energy 2|p|²/m is under 0.01 eV. The first transition at that point whose mean Kane energy is 1 eV or more lies 1.16 eV higher.", "Some polarisation reaches 1 per μm at 5.85 eV, but from 6.06 to 6.84 eV none does, and only at 6.90 eV do they all. By axis, it is first reached at 5.85 eV across c and 6.90 eV along c. In between, the strongest absorption falls back to 0.00 per μm, at 6.36 eV.", "Up to 13 eV, the mean ε₂, smoothed by 0.1 eV, has a peak of 7.1 at 7.1 eV.", "A weaker band lies below the main absorption, and the onset at 1 per μm may be either's."]}, "run_times": {"this_property": ["HSE06 single point with band energies (42 atoms, 3×3×3 k-mesh, bands at 6 k-points): 44 s on 16 vCPUs (AMD EPYC).", "r²SCAN+rVV10 single point with independent-particle optics (42 atoms, 45 k-points, 179 bands, k·p interpolation between the k-points): 81 s on 4 vCPUs (AMD EPYC).", "r²SCAN+rVV10 single point with independent-particle optics (42 atoms, 45 k-points, 1 k-point for the optics, 63 empty bands): 25 s on 16 vCPUs (AMD EPYC).", "Together these used 24 vCPU-minutes."]}}